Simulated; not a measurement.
{"formula": "Li3Cu3MnO8", "space_group": "R-3m", "property": "orbital make-up of the electronic states", "method": {"name": "r²SCAN+U (U = 3 eV on Cu and 1.7 eV on Mn), with Löwdin's projections of the states", "program": "our DFT code", "known_error": "In our tests on eleven compounds of Cr to Ni, VASP's U, which acts on other orbitals than our DFT code's, gave the d states 1 to 9 points more of the valence edge, in one made the lowest empty state another band's, and moved the d states' centre up by up to 0.4 eV and the anion's p down by up to 0.6 in the five where those were compared, while another choice of orbitals often changes a share by 10 to 60% of itself."}, "notes": ["Our DFT code projects the states on free atoms' orbitals, made orthogonal by Löwdin's method, and our own script averages over energy, so counts and shares are approximate.", "A shell's centre is the mean energy of the middle 80% of its filled states, over all its element's atoms, and its marks are the means around their 10% and 90% points. Its count includes its share of the bonds, so a formally empty shell has one too.", "What a shell has below the lowest energy that is counted, as in the 2s bands of N, O and F, is left out, so its count can be short.", "Energies are from the valence-band top, and states are counted down to −12 eV. A shell may have gaps between its marks, so its centre is a mean and needn't be a level. Weight in a distant band can pull a mark far out, and the centre too.", "The U lowers the filled states of the shell that it acts on and raises the empty ones, so these figures depend on its size.", "The shares of the highest filled and the lowest empty state are means over any states that are degenerate with them. Those within 0.3 eV can differ, since a flatter band nearby can outweigh that state.", "The rest of the states lies in shells that aren't named, such as most elements' outer s, or in no orbital, as between the atoms. Most metals' empty p shells aren't projected on, so their neighbours' counts and shares take in part of that weight.", "The remaining notes are on the crystal's structure and ground state.", "In our tests on ten oxides and oxychlorides of divalent Cu, the gap in r²SCAN with a U missed measured ones by 0.4 eV on average, and was from 1.0 too narrow to 0.4 too wide.", "r²SCAN+U can choose the wrong magnetic order, or give one to a crystal that really has none.", "Where Cu is beyond divalent, the gap and the moments can be false: r²SCAN with a U gave both to LaCuO₃, whose films are paramagnetic metals (Wang et al., arXiv:2504.07369, 2025)."], "structure": {"cell": {"a": 5.762, "c": 14.357}, "sites": [["Li", "9d", 0.5, 0, 0.5], ["Cu", "9e", 0.5, 0, 0], ["Mn", "3a", 0, 0, 0], ["O", "6c", 0, 0, 0.258], ["O", "18h", 0.1581, 0.8419, 0.0725]], "relaxed_in": "r²SCAN+U (U = 3 eV on Cu and 1.7 eV on Mn)", "starting_structure": "a calculated one from the Alexandria database"}, "values": {"filled_shells": {"Cu 3d": {"electrons_per_atom": 8.9, "centre_eV": -4.52, "lower_mark_eV": -6.3, "upper_mark_eV": -2.0}, "Mn 3d": {"electrons_per_atom": 4.8, "centre_eV": -3.65, "lower_mark_eV": -5.9, "upper_mark_eV": -1.1}, "O 2p": {"electrons_per_atom": 5.0, "centre_eV": -2.52, "lower_mark_eV": -5.5, "upper_mark_eV": -0.5}}, "shares_within_0.3_eV_of_the_valence_band_top_percent": {"O 2p": 85, "Cu 3d": 12, "Mn 3d": 1, "the rest": 2}, "shares_within_0.3_eV_of_the_conduction_band_bottom_percent": {"Cu 3d": 49, "O 2p": 45, "the rest": 6}, "shares_of_the_highest_filled_state_percent": {"O 2p": 83, "Cu 3d": 16, "the rest": 1}, "shares_of_the_lowest_empty_state_percent": {"Cu 3d": 53, "O 2p": 39, "the rest": 8}}, "ground_state": {"method": "r²SCAN+U", "program": "our DFT code", "energy_above_hull_meV_per_atom": 61, "magnetic_order": "antiferromagnetic"}, "run_times": {"this_property": ["Our DFT code, r²SCAN+U single point with density of states (30 atoms, 5×5×5 k-mesh, 11×11×11 k-mesh for the density of states, spin-polarised): 2.2 min on 16 vCPUs (Intel Xeon)."]}}